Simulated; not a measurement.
{"case": "Ge in place of Si at the interface of C54-TiSi₂(311) on Si(111)", "method": "The results below are calculated by density functional theory, and not measured. Each follows the name of its functional. The learned potential PET-MAD relaxed 313 starting structures. From its lowest, r²SCAN in our DFT code (PAW, 500 eV, Gaussian smearing of 0.1 eV) relaxed 18 to 0.02 eV/Å on a shifted 3×2 k-mesh, and gave the listed sites' values on 6×4. The slab has a dipole correction. Its two ends are held, at the distance that PET-MAD's relaxation or else the clean cell gave, unless r²SCAN's stress across it was over 0.3 GPa and so reset that. HSE06, also in our DFT code, ran on the whole cell at r²SCAN's structures. Its value is its difference from r²SCAN on 4×3, added to r²SCAN's. Taking that on 3×2 instead moves the energies and shifts that are given by up to 0.01 eV. For 5 of HSE06's sites our DFT code warned that a state with a gap or unpaired electrons might lie lower, which wasn't pursued. Band edges are the bulk crystal's in the same functional, placed in the cell by the potential at its atoms. For the lower density, only each region's lowest site, and any undistorted rival of a distorted one, were relaxed again by r²SCAN in a wider cell, with spin where they had it and values on 2×3. The meshes leave a change of under about 0.03 eV between the densities unresolved. A site has spin only where a moment is given. Nothing has spin–orbit coupling.", "check_against_measurements": "This method failed its check against measurements: r²SCAN missed 14 segregation and partition energies at silicides and germanides by 0.46 eV (root mean square), against 0.28 eV for guessing zero, though nearly all of those rest on one study each and about half weren't at equilibrium. Its shifts at the lowest site missed 22 measured changes in the effective barrier, mostly at unknown densities of dopant, by 0.26 eV, against 0.29 eV for guessing no change, and had the right sign for only 11 of the 15 that were 0.1 eV or more. No measurement tested the segregation energy from the semiconductor's interior, which site is lowest, the barriers themselves, or any value in HSE06 or at the lower density.", "numerical_checks": "In 24 cases at contacts, r²SCAN single points in VASP came within 0.08 eV of our DFT code's for one segregation energy each and any shift, and a finer k-mesh moved those by up to 0.04 eV. A longer search found no lower site for that energy but for a form of Se in Si that only a dense sheet can take. A slab thinner by a fifth moved four dopants' energies at one contact by up to 0.07 eV from the semiconductor's interior and 0.13 eV from the metal's.", "limits": "This is one ordered interface at 0 K, with one dopant atom in each cell. It has no steps, dislocations, vacancies, clusters or second phases, which can dominate a real sample, and nothing tests whether so much of the dopant would dissolve.", "interface": "Calculated figures here are r²SCAN's, unless another method is named. C54-TiSi₂ (space group Fddd, with a = 8.23, b = 4.78 and c = 8.52 Å before straining) is laid with its (311) face on Si(111), and its [−1 2 1] direction along the semiconductor's [1 0 −1]. The semiconductor has r²SCAN's own lattice, and the contact is strained to fit it, by +1.2% along that direction and +4.1% across it, with a shear strain of 0.7%. That leaves it under a mean tension of 6.1 GPa, which a relaxed film lacks. That stress lowers a dopant's energy inside the contact by about 0.19 eV for each 5 Å³ that it adds, and does the opposite for one that shrinks the crystal. This orientation was picked because it fits a small cell, and needn't be the one in which a real film grows. The Si ends in a plane of 6 Si. The next plane has 8 Si and 4 Ti, and the one over it 8 Si and 4 Ti. The bonds from the semiconductor to the contact, up to 1.2 times the sum of the covalent radii, are 10 Si–Ti of 2.58 to 3.19 Å and 5 Si–Si of 2.35 to 2.54 Å. The slab has 29 Å of the semiconductor under 14 Å of the contact. The contact's far face is held on the strained crystal's sites, and is bare. Hydrogen closes every bond of the semiconductor's far face. The learned potential PET-MAD searched over where each crystal ends and how the two lie, with single atoms of Ti and Si added or removed, and r²SCAN relaxed 10 of its lowest structures. The lowest of those was taken. Short anneals with that potential then found no lower arrangement of the same atoms. The search may have missed a lower structure, and kept only abrupt ones, so any mixing or further reaction of the two crystals is left out. The structure wasn't compared with a measured one.", "definitions": "The segregation energy is that of the cell with Ge on the lowest site found at the interface, less that with it on the lowest found in one side's interior, both in place of Si. It is negative where the dopant prefers the interface, which reaches from about 4.6 Å under the boundary to 4.5 Å over it. The boundary is the height at which Si, below, meets C54-TiSi₂. The energies in sites count from that lowest site at the interface. Every cell is neutral and has one dopant, so in an interior too the dopants form a sheet. Its carriers can pass to the other side, 1 to 2 nm away, so that reference isn't a bulk crystal's at a set Fermi level. The shift is the doped cell's barrier for electrons less the clean cell's, from the electrostatic potential at the deep atoms of each side, so that it includes any band bending in the first 1 to 2 nm. The barrier for holes changes by as much the other way. A barrier lies between the Fermi level and a band edge of bulk Si, and is negative where the Fermi level is in that band. Ge was also tried in place of Ti or as an interstitial, with DFT only where the potential put that near the lowest. Sites that replace different atoms are compared at the chemical potentials that the crystals Si and TiSi₂ set.", "warnings": ["In r²SCAN the fit leaves C54-TiSi₂ under a mean tension of 6.1 GPa, which can move a misfitting dopant's energy there by tenths of an eV from a relaxed film's."], "dopant_density_in_1e14_per_cm2": 1.3, "segregation_energy_eV": {"from the interior of Si": {"r2SCAN": -0.07, "HSE06": -0.07}, "from the interior of C54-TiSi₂": {"r2SCAN": -0.25, "HSE06": -0.24}}, "electron_barrier_shift_eV": {"r2SCAN": -0.01, "HSE06": -0.01}, "lowest_site_at_the_interface": {"relaxed_in": "r2SCAN", "place": "the second atomic layer of Si", "sort": "in place of Si", "height_over_the_boundary_A": -1.8, "neighbours": "4 Si at 2.42 to 2.54 Å and 1 Ti at 3.07 Å", "replaces_atom": 117}, "partition_energy_eV": {"inside C54-TiSi₂ less inside Si": {"r2SCAN": 0.18, "HSE06": 0.16}}, "barriers_eV": {"r2SCAN": {"clean": {"for electrons": 0.29, "for holes": 0.49}, "doped": {"for electrons": 0.28, "for holes": 0.5}}, "HSE06": {"clean": {"for electrons": 0.42, "for holes": 0.73}, "doped": {"for electrons": 0.41, "for holes": 0.74}}}, "at_a_lower_density_in_r2SCAN": {"dopant_density_in_1e14_per_cm2": 0.43, "segregation_energy_eV": {"from the interior of Si": -0.07, "from the interior of C54-TiSi₂": -0.25}, "electron_barrier_shift_eV": 0.0, "neighbours_at_the_interface": "4 Si at 2.42 to 2.55 Å and 1 Ti at 3.05 Å"}, "sites": [{"relaxed_in": "r2SCAN", "place": "the interior of Si", "sort": "in place of Si", "height_over_the_boundary_A": -14.5, "neighbours": "4 Si at 2.39 Å", "replaces_atom": 61, "counts_as_the_interface": false, "energy_eV": {"r2SCAN": 0.07, "HSE06": 0.07}}, {"relaxed_in": "r2SCAN", "place": "the sixth atomic layer of Si", "sort": "in place of Si", "height_over_the_boundary_A": -8.2, "neighbours": "4 Si at 2.39 to 2.40 Å", "replaces_atom": 65, "counts_as_the_interface": false, "energy_eV": {"r2SCAN": 0.06}}, {"relaxed_in": "r2SCAN", "place": "the third atomic layer of Si", "sort": "in place of Si", "height_over_the_boundary_A": -4.2, "neighbours": "4 Si at 2.38 to 2.44 Å", "replaces_atom": 116, "counts_as_the_interface": true, "energy_eV": {"r2SCAN": 0.05, "HSE06": 0.05}, "electron_barrier_shift_eV": {"r2SCAN": -0.01, "HSE06": -0.01}}, {"relaxed_in": "r2SCAN", "place": "the second atomic layer of Si", "sort": "in place of Si", "height_over_the_boundary_A": -1.9, "neighbours": "4 Si at 2.42 to 2.57 Å and 1 Ti at 2.66 Å", "replaces_atom": 121, "counts_as_the_interface": true, "energy_eV": {"r2SCAN": 0.02, "HSE06": 0.02}, "electron_barrier_shift_eV": {"r2SCAN": -0.02, "HSE06": -0.02}}, {"relaxed_in": "r2SCAN", "place": "the second atomic layer of Si", "sort": "in place of Si", "height_over_the_boundary_A": -1.8, "neighbours": "4 Si at 2.42 to 2.54 Å and 1 Ti at 3.07 Å", "replaces_atom": 117, "counts_as_the_interface": true, "energy_eV": {"r2SCAN": 0.0, "HSE06": 0.0}, "electron_barrier_shift_eV": {"r2SCAN": -0.01, "HSE06": -0.01}}, {"relaxed_in": "r2SCAN", "place": "the first atomic layer of Si", "sort": "in place of Si", "height_over_the_boundary_A": -1.2, "neighbours": "3 Si at 2.38 to 2.46 Å and 1 Ti at 2.61 Å", "replaces_atom": 106, "counts_as_the_interface": true, "energy_eV": {"r2SCAN": 0.04}, "electron_barrier_shift_eV": {"r2SCAN": -0.01}}, {"relaxed_in": "r2SCAN", "place": "the interior of C54-TiSi₂", "sort": "in place of Si", "height_over_the_boundary_A": 7.6, "neighbours": "5 Ti at 2.60 to 2.79 Å and 3 Si at 2.64 to 2.73 Å", "replaces_atom": 192, "counts_as_the_interface": false, "energy_eV": {"r2SCAN": 0.25}}, {"relaxed_in": "r2SCAN", "place": "the interior of C54-TiSi₂", "sort": "in place of Si", "height_over_the_boundary_A": 9.9, "neighbours": "3 Si at 2.58 to 2.72 Å and 5 Ti at 2.64 to 2.82 Å", "replaces_atom": 197, "counts_as_the_interface": false, "energy_eV": {"r2SCAN": 0.25, "HSE06": 0.24}}], "change_in_an_electrons_potential_energy": {"about": "In r²SCAN, with the dopant on that lowest site: the median over the other atoms in slices of 4 Å, against the deep atoms of Si.", "height_over_the_boundary_A": [-30, -27, -23, -18, -14, -10, -6, -1, 2, 6, 9, 14], "eV": [0.0, 0.0, 0.0, 0.0, 0.0, 0.0, 0.0, 0.01, 0.01, 0.01, 0.01, 0.01]}, "structures": {"about": "Cartesian positions in Å, both relaxed in r²SCAN. The doped one has the lowest site at the interface, and began from PET-MAD's relaxed structure. Atoms count from 1.", "cell": [[-7.6993, 0.0, 0.0], [1.9248, -10.0016, 0.0], [0.0, 0.0, 59.6042]], "boundary_z": 38.16, "held_atoms": [1, 2, 8, 9, 15, 16, 22, 23, 29, 30, 36, 37, 43, 44, 45, 46, 47, 48, 181, 182, 183, 184, 185, 186, 205, 206, 207, 208, 209, 210], "clean": ["Si -0.005 -6.665 7.995", "Si -5.780 -5.554 8.754", "Si -5.777 -5.553 11.109", "Si -3.852 -4.442 11.896", "Si -3.850 -4.442 14.253", "Si -1.925 -3.331 15.039", "Si -1.923 -3.331 17.396", "Si -1.930 -3.331 7.995", "Si -0.005 -2.219 8.755", "Si -0.002 -2.219 11.110", "Si -5.777 -1.108 11.897", "Si -5.774 -1.108 14.254", "Si -1.925 -9.999 15.041", "Si -1.922 -9.998 17.399", "Si -3.855 -6.665 7.995", "Si -1.930 -5.553 8.755", "Si -1.927 -5.553 11.110", "Si -0.002 -4.443 11.897", "Si 0.000 -4.442 14.254", "Si -5.774 -3.331 15.040", "Si -5.772 -3.331 17.397", "Si -5.780 -3.331 7.995", "Si -3.855 -2.220 8.755", "Si -3.852 -2.219 11.110", "Si -1.927 -1.108 11.897", "Si -1.925 -1.108 14.254", "Si 1.925 -9.999 15.040", "Si 1.927 -9.998 17.398", "Si 1.920 -9.999 7.996", "Si -3.855 -8.887 8.755", "Si -3.852 -8.887 11.110", "Si -1.927 -7.776 11.897", "Si -1.925 -7.776 14.254", "Si 0.000 -6.665 15.041", "Si 0.003 -6.665 17.399", "Si -1.930 -9.999 7.996", "Si -0.005 -8.887 8.755", "Si -0.002 -8.887 11.110", "Si -5.777 -7.776 11.897", "Si -5.775 -7.776 14.254", "Si -3.849 -6.665 15.040", "Si -3.847 -6.664 17.398", "H -0.006 -6.665 6.500", "H -1.930 -3.330 6.500", "H -3.855 -6.665 6.500", "H -5.780 -3.330 6.500", "H 1.920 -9.999 6.501", "H -1.930 -9.998 6.501", "Si 0.002 -2.221 18.182", "Si 0.005 -2.221 20.539", "Si -5.770 -1.110 21.323", "Si -5.767 -1.110 23.679", "Si -1.918 -10.000 24.461", "Si -3.841 0.002 26.814", "Si 0.009 -8.898 27.601", "Si 0.013 -8.905 29.954", "Si -5.770 -7.782 30.723", "Si 0.003 -8.887 18.186", "Si 0.005 -8.887 20.544", "Si -5.769 -7.776 21.330", "Si -5.766 -7.776 23.689", "Si -3.843 -6.662 24.479", "Si -3.843 -6.660 26.840", "Si -1.912 -5.556 27.627", "Si -1.909 -5.555 29.989", "Si 0.002 -4.428 30.797", "Si -3.847 -2.221 18.183", "Si -3.844 -2.221 20.540", "Si -1.919 -1.110 21.326", "Si -1.917 -1.111 23.683", "Si 0.009 0.000 24.467", "Si -7.688 -0.001 26.822", "Si -3.839 -8.890 27.604", "Si -3.837 -8.890 29.958", "Si -1.905 -7.797 30.741", "Si -3.847 -8.887 18.184", "Si -3.845 -8.887 20.542", "Si -1.921 -7.775 21.329", "Si -1.920 -7.774 23.686", "Si 0.007 -6.666 24.473", "Si 0.008 -6.667 26.831", "Si -5.773 -5.549 27.622", "Si -5.778 -5.544 29.981", "Si -3.842 -4.434 30.739", "Si -5.771 -5.554 18.186", "Si -5.769 -5.553 20.544", "Si -3.844 -4.442 21.332", "Si -3.841 -4.440 23.691", "Si -1.914 -3.332 24.478", "Si -1.910 -3.331 26.839", "Si 0.013 -2.216 27.630", "Si 0.019 -2.213 29.995", "Si -5.746 -1.100 30.770", "Si -1.922 -5.553 18.185", "Si -1.920 -5.552 20.543", "Si 0.005 -4.442 21.329", "Si 0.008 -4.442 23.688", "Si -5.767 -3.329 24.475", "Si -5.765 -3.327 26.835", "Si -3.836 -2.214 27.612", "Si -3.829 -2.212 29.968", "Si -1.910 -1.112 30.788", "Si -5.774 -7.790 33.065", "Si -3.840 -6.678 33.782", "Si -3.822 -6.613 36.098", "Si -1.895 -5.645 37.032", "Si -0.009 -4.413 33.170", "Si -5.750 -3.319 33.932", "Si -5.720 -3.273 36.301", "Si -3.899 -2.225 37.466", "Si -1.898 -7.793 33.095", "Si 0.013 -6.664 33.854", "Si 0.045 -6.677 36.198", "Si -5.753 -5.545 36.970", "Si -3.858 -4.438 33.085", "Si -1.975 -3.354 33.979", "Si -1.959 -3.311 36.371", "Si 0.027 -2.187 37.013", "Si -5.744 -1.105 33.135", "Si -3.814 -0.003 33.952", "Si -3.743 -0.004 36.336", "Si 0.174 -8.879 37.071", "Si -1.901 -1.131 33.165", "Si -5.744 -9.991 33.901", "Si -5.620 -9.974 36.257", "Si -3.748 -8.755 37.034", "Ti -0.585 -0.309 39.518", "Ti -2.727 -4.400 39.128", "Si -2.671 -1.862 39.653", "Si -5.151 -3.692 39.618", "Si -0.505 -2.902 39.192", "Si -5.870 -1.144 39.292", "Ti -2.636 -8.344 41.699", "Ti -6.647 -2.582 41.297", "Si -4.844 -9.995 41.819", "Si -1.324 -1.669 41.788", "Si -4.409 -0.908 41.263", "Si -0.223 -9.242 41.332", "Ti 1.183 -6.410 44.045", "Ti -2.875 -0.623 43.548", "Si -1.046 -8.055 44.082", "Si -3.338 -9.756 44.017", "Si 1.277 -8.969 43.523", "Si -4.125 -7.315 43.566", "Ti 0.369 -5.284 39.558", "Ti -1.804 -9.588 38.938", "Si -1.866 -6.865 39.484", "Si -4.200 -8.688 39.406", "Si 0.282 -7.881 39.244", "Si -4.886 -6.035 39.141", "Ti -3.541 -3.333 41.757", "Ti -5.676 -7.571 41.178", "Si -5.774 -5.000 41.865", "Si -0.390 -6.683 41.729", "Si -3.433 -5.894 41.279", "Si -1.154 -4.240 41.383", "Ti 0.225 -1.395 44.049", "Ti -1.895 -5.629 43.549", "Si -2.006 -3.050 44.100", "Si -4.299 -4.763 44.017", "Si 0.313 -3.971 43.532", "Si -5.082 -2.299 43.587", "Ti -2.744 -4.474 46.310", "Ti -4.871 -8.693 45.804", "Si -4.969 -6.126 46.361", "Si 0.439 -7.808 46.278", "Si -2.665 -7.044 45.759", "Si -0.352 -5.357 45.844", "Ti -6.671 -2.546 48.572", "Ti -1.094 -6.762 48.063", "Si -1.200 -4.192 48.609", "Si -3.480 -5.863 48.547", "Si -6.568 -5.115 48.041", "Si -4.277 -3.416 48.095", "Ti -2.899 -0.589 50.856", "Ti -5.016 -4.821 50.359", "Si -5.063 -2.253 50.893", "Si 0.284 -3.974 50.809", "Si -2.791 -3.169 50.309", "Si -0.483 -1.494 50.405", "Ti -4.902 -8.685 53.062", "Ti -1.255 -2.908 52.556", "Si -1.350 -0.335 53.104", "Si -3.643 -2.025 53.033", "Si -6.732 -1.256 52.513", "Si -2.514 -9.568 52.584", "Ti -1.781 -9.472 46.307", "Ti -5.828 -3.692 45.814", "Si -5.926 -1.121 46.362", "Si -0.515 -2.813 46.288", "Si -3.613 -2.041 45.768", "Si -1.316 -0.356 45.839", "Ti -5.710 -7.545 48.574", "Ti -2.056 -1.761 48.064", "Si -0.240 -9.191 48.608", "Si -4.445 -0.860 48.547", "Si -7.531 -0.113 48.039", "Si -3.319 -8.417 48.092", "Ti -1.937 -5.592 50.855", "Ti -4.053 -9.821 50.362", "Si -4.098 -7.254 50.894", "Si 1.243 -8.979 50.807", "Si -1.828 -8.170 50.308", "Si 0.481 -6.492 50.409", "Ti -5.864 -3.684 53.062", "Ti -0.293 -7.909 52.556", "Si -0.388 -5.336 53.104", "Si -2.681 -7.026 53.033", "Si -5.769 -6.257 52.513", "Si -3.476 -4.567 52.584"], "doped": ["Si -0.005 -6.665 7.989", "Si -5.780 -5.554 8.749", "Si -5.778 -5.554 11.103", "Si -3.853 -4.443 11.890", "Si -3.851 -4.444 14.246", "Si -1.926 -3.333 15.032", "Si -1.925 -3.333 17.388", "Si -1.930 -3.331 7.990", "Si -0.005 -2.219 8.749", "Si -0.003 -2.220 11.104", "Si -5.778 -1.109 11.891", "Si -5.776 -1.109 14.247", "Si -1.926 -10.000 15.033", "Si -1.924 -10.000 17.391", "Si -3.855 -6.665 7.989", "Si -1.930 -5.553 8.749", "Si -1.928 -5.554 11.104", "Si -0.003 -4.443 11.890", "Si -0.001 -4.444 14.247", "Si -5.776 -3.333 15.032", "Si -5.774 -3.333 17.389", "Si -5.780 -3.331 7.989", "Si -3.855 -2.220 8.749", "Si -3.853 -2.220 11.104", "Si -1.928 -1.109 11.890", "Si -1.926 -1.109 14.247", "Si 1.923 -10.000 15.033", "Si 1.925 -10.000 17.390", "Si 1.920 -9.999 7.990", "Si -3.855 -8.887 8.750", "Si -3.853 -8.888 11.104", "Si -1.928 -7.777 11.891", "Si -1.926 -7.777 14.247", "Si -0.001 -6.666 15.034", "Si 0.001 -6.666 17.391", "Si -1.930 -9.999 7.990", "Si -0.005 -8.887 8.749", "Si -0.003 -8.888 11.104", "Si -5.778 -7.777 11.891", "Si -5.776 -7.777 14.247", "Si -3.851 -6.666 15.033", "Si -3.849 -6.666 17.390", "H -0.006 -6.665 6.494", "H -1.930 -3.330 6.495", "H -3.855 -6.665 6.494", "H -5.780 -3.330 6.494", "H 1.920 -9.999 6.495", "H -1.930 -9.998 6.495", "Si 0.000 -2.223 18.174", "Si 0.002 -2.223 20.531", "Si -5.773 -1.112 21.315", "Si -5.771 -1.113 23.670", "Si -1.922 -10.003 24.452", "Si -3.846 -0.002 26.805", "Si 0.004 -8.901 27.590", "Si 0.006 -8.907 29.943", "Si -5.777 -7.787 30.715", "Si 0.000 -8.890 18.178", "Si 0.002 -8.890 20.535", "Si -5.772 -7.779 21.321", "Si -5.770 -7.779 23.679", "Si -3.846 -6.666 24.468", "Si -3.846 -6.665 26.828", "Si -1.917 -5.560 27.618", "Si -1.915 -5.561 29.980", "Si -0.001 -4.435 30.782", "Si -3.849 -2.222 18.175", "Si -3.847 -2.223 20.532", "Si -1.922 -1.113 21.318", "Si -1.920 -1.114 23.674", "Si 0.005 -0.003 24.458", "Si -7.693 -0.005 26.813", "Si -3.844 -8.894 27.596", "Si -3.843 -8.894 29.950", "Si -1.911 -7.802 30.735", "Si -3.849 -8.889 18.176", "Si -3.848 -8.890 20.533", "Si -1.924 -7.778 21.319", "Si -1.923 -7.777 23.675", "Si 0.002 -6.669 24.462", "Si 0.002 -6.671 26.819", "Si -5.778 -5.554 27.607", "Si -5.784 -5.552 29.964", "Si -3.851 -4.440 30.722", "Si -5.774 -5.556 18.177", "Si -5.772 -5.556 20.535", "Si -3.847 -4.444 21.323", "Si -3.845 -4.444 23.682", "Si -1.918 -3.335 24.469", "Si -1.914 -3.335 26.830", "Si 0.008 -2.220 27.621", "Si 0.014 -2.218 29.986", "Si -5.751 -1.105 30.762", "Si -1.924 -5.555 18.176", "Si -1.923 -5.555 20.534", "Si 0.002 -4.445 21.320", "Si 0.005 -4.445 23.678", "Si -5.771 -3.333 24.466", "Si -5.770 -3.331 26.825", "Si -3.841 -2.218 27.602", "Si -3.835 -2.216 29.957", "Si -1.915 -1.114 30.774", "Si -5.782 -7.795 33.058", "Si -3.847 -6.683 33.775", "Si -3.841 -6.614 36.090", "Si -1.912 -5.687 37.051", "Si -0.007 -4.423 33.154", "Si -5.755 -3.320 33.926", "Si -5.731 -3.273 36.296", "Si -3.963 -2.203 37.515", "Si -1.905 -7.800 33.091", "Si 0.005 -6.670 33.852", "Si 0.036 -6.685 36.199", "Si -5.766 -5.544 36.968", "Si -3.872 -4.447 33.066", "Si -1.980 -3.362 33.924", "Ge -1.988 -3.299 36.357", "Si 0.042 -2.174 37.031", "Si -5.749 -1.108 33.127", "Si -3.819 -0.010 33.951", "Si -3.755 -0.001 36.336", "Si 0.172 -8.885 37.069", "Si -1.906 -1.131 33.151", "Si -5.748 -9.997 33.895", "Si -5.623 -9.975 36.252", "Si -3.758 -8.750 37.028", "Ti -0.583 -0.307 39.520", "Ti -2.728 -4.393 39.125", "Si -2.667 -1.857 39.658", "Si -5.151 -3.688 39.619", "Si -0.500 -2.900 39.202", "Si -5.873 -1.152 39.278", "Ti -2.635 -8.340 41.697", "Ti -6.645 -2.577 41.302", "Si -4.842 -9.991 41.823", "Si -1.323 -1.666 41.790", "Si -4.412 -0.904 41.258", "Si -0.224 -9.239 41.331", "Ti 1.184 -6.408 44.046", "Ti -2.875 -0.619 43.549", "Si -1.046 -8.052 44.082", "Si -3.338 -9.752 44.017", "Si 1.277 -8.965 43.523", "Si -4.124 -7.312 43.566", "Ti 0.373 -5.279 39.565", "Ti -1.807 -9.588 38.935", "Si -1.863 -6.858 39.477", "Si -4.200 -8.690 39.403", "Si 0.283 -7.879 39.241", "Si -4.887 -6.030 39.137", "Ti -3.542 -3.328 41.760", "Ti -5.676 -7.568 41.175", "Si -5.773 -4.997 41.869", "Si -0.387 -6.680 41.732", "Si -3.431 -5.890 41.274", "Si -1.155 -4.237 41.386", "Ti 0.225 -1.392 44.050", "Ti -1.896 -5.627 43.549", "Si -2.006 -3.048 44.102", "Si -4.299 -4.759 44.017", "Si 0.312 -3.969 43.533", "Si -5.082 -2.295 43.588", "Ti -2.744 -4.471 46.311", "Ti -4.871 -8.690 45.805", "Si -4.968 -6.124 46.362", "Si 0.439 -7.806 46.278", "Si -2.664 -7.041 45.759", "Si -0.352 -5.355 45.844", "Ti -6.671 -2.544 48.572", "Ti -1.094 -6.761 48.063", "Si -1.200 -4.190 48.610", "Si -3.480 -5.861 48.548", "Si -6.568 -5.114 48.042", "Si -4.277 -3.415 48.097", "Ti -2.899 -0.588 50.856", "Ti -5.017 -4.821 50.359", "Si -5.063 -2.252 50.894", "Si 0.284 -3.974 50.809", "Si -2.791 -3.168 50.310", "Si -0.483 -1.493 50.406", "Ti -4.902 -8.685 53.062", "Ti -1.255 -2.908 52.556", "Si -1.350 -0.335 53.104", "Si -3.643 -2.025 53.033", "Si -6.732 -1.256 52.513", "Si -2.514 -9.568 52.584", "Ti -1.780 -9.469 46.307", "Ti -5.828 -3.690 45.815", "Si -5.927 -1.119 46.362", "Si -0.515 -2.810 46.288", "Si -3.613 -2.039 45.770", "Si -1.315 -0.354 45.840", "Ti -5.709 -7.544 48.574", "Ti -2.056 -1.760 48.065", "Si -0.239 -9.189 48.609", "Si -4.445 -0.859 48.547", "Si -7.531 -0.111 48.039", "Si -3.319 -8.416 48.092", "Ti -1.937 -5.592 50.856", "Ti -4.053 -9.820 50.363", "Si -4.098 -7.253 50.895", "Si 1.243 -8.978 50.808", "Si -1.828 -8.169 50.309", "Si 0.481 -6.491 50.409", "Ti -5.864 -3.684 53.062", "Ti -0.293 -7.909 52.556", "Si -0.388 -5.336 53.104", "Si -2.681 -7.026 53.033", "Si -5.769 -6.257 52.513", "Si -3.476 -4.567 52.584"]}, "run_times": ["r²SCAN relaxation in our DFT code, 19 runs (210 to 211 atoms): 200 to 376 s each on 16 vCPUs (AMD EPYC).", "search of the dopant's sites with the learned potential PET-MAD (210 atoms): 1,076 s on 16 vCPUs (AMD EPYC).", "r²SCAN single point in our DFT code, 28 runs (2 to 210 atoms): 3 to 601 s each on 16 vCPUs (AMD EPYC).", "HSE06 single point in our DFT code, 6 runs (210 atoms): 297 to 933 s each on 60 vCPUs (AMD EPYC, Intel Xeon).", "HSE06 single point in our DFT code, 9 runs (210 atoms): 197 to 299 s each on 32 vCPUs (AMD EPYC).", "HSE06 single point in our DFT code, 3 runs (210 atoms): 5,406 to 7,130 s each on 60 vCPUs (AMD EPYC).", "r²SCAN relaxation in our DFT code, 4 runs (630 atoms): 929 to 1,731 s each on 60 vCPUs (AMD EPYC, Intel Xeon).", "r²SCAN single point in our DFT code, 4 runs (630 atoms): 330 to 920 s each on 60 vCPUs (AMD EPYC).", "r²SCAN band edges of a bulk crystal in our DFT code, 2 runs (2 atoms): 5 s each on 16 vCPUs (AMD EPYC).", "HSE06 band edges of a bulk crystal in our DFT code (2 atoms): 7 s on 16 vCPUs (AMD EPYC)."]}